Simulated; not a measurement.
{"formula": "TlCu2BrCl2", "space_group": "P2_1/m", "property": "Bader charges", "method": {"name": "r²SCAN+rVV10, with Bader's analysis of the density", "program": "our DFT code", "known_error": "In our tests on over 100 crystals, our DFT code's and VASP's mean charges of an element differed by 0.01 e in the median, and by about 0.3 e at most, in perchlorates, where our DFT code's match a calculation with all the electrons."}, "notes": ["A Bader charge is not an oxidation state: in a salt it's usually smaller, and in an alloy it also counts how the atoms share the space.", "Our own script averages the atoms' charges, and gives any maximum of the density on a bond between two like atoms of a non-metal or metalloid to those atoms.", "The values leave out spin–orbit coupling.", "The remaining notes are on the crystal's structure and ground state.", "r²SCAN binds monovalent Cu in halides too weakly against divalent Cu and the metal, by 0.3 to 0.5 eV for each Cu atom in our tests against measurement. So it makes the real CuCl, CuBr and CuI unstable, and halides with less Cu too stable.", "r²SCAN+rVV10 puts Cu's and Ag's filled d levels too high, so such a compound's gap is typically 1 to 2 eV too narrow, and can close.", "With spin–orbit coupling a gap in r²SCAN+rVV10 is usually too narrow, so it needn't be nearer the real one than the gap without."], "structure": {"cell": {"a": 7.397, "b": 5.223, "c": 7.651, "beta": 110.04}, "sites": [["Tl", "2e", 0.1638, 0.25, 0.3303], ["Cu", "4f", 0.3875, 0.0015, 0.8308], ["Br", "2e", 0.6962, 0.25, 0.921], ["Cl", "2e", 0.1081, 0.25, 0.7214], ["Cl", "2e", 0.6154, 0.25, 0.4181]], "relaxed_in": "r²SCAN+rVV10", "starting_structure": "a calculated one from the Alexandria database"}, "values": {"mean_charges_e": {"Tl": 0.76, "Cu": 0.53, "Br": -0.5, "Cl": -0.66}, "mean_basin_volumes_Å3": {"Tl": 30.3, "Cu": 12.9, "Br": 30.0, "Cl": 26.4}}, "ground_state": {"method": "r²SCAN+rVV10", "program": "our DFT code", "energy_above_hull_meV_per_atom": 26, "magnetic_order": "none"}, "run_times": {"this_property": ["Our DFT code, r²SCAN+rVV10 single point with Bader charges (12 atoms, 144 k-points): 7 s on 16 vCPUs (AMD EPYC)."]}}